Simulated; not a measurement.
{"material": "amorphous Al₆₃Hf₃₀Nb₇ oxide", "family": "amorphous high-κ oxides", "design": {"base": "Al", "second": "Nb", "second_percent": 7, "third": "Hf", "third_percent": 30, "fourth": null, "fourth_percent": 0, "nitrogen": 0}, "nominal_atomic_percent": {"Al": 23.16, "Hf": 11.03, "Nb": 2.57, "O": 63.24}, "method": "One cell of this glass, which learned potentials quenched from the melt and DFT then relaxed. One cell's values scatter about the glass's. Springs kept the hot anions from pairing. So fast a quench leaves more disorder than a real glass has, and the composition may really crystallise or unmix. VASP then calculated the cells in r²SCAN+rVV10 at one k-point, without spin. A cell counts as relaxed if no force is over 0.15 eV/Å. A learned potential proposes how the ions follow a strain or a field, and directions in which it slides are pinned. That can leave one cell's modulus a fifth too high. The moduli are Voigt's averages, an upper bound. Neighbours are counted within 1.32 times the cation's usual distance to its three nearest anions, and their means are over the cations. The mean bond length averages each kind of bond's median. The formation energy is from the elements' crystals and molecules, whose runs had their own cutoff and k-meshes, with no correction. The electrons' responses are plain r²SCAN's. The spectrum is of independent electrons on a finer mesh, with the empty bands raised by HSE06's shift. Tauc's line is fitted where α is 30,000 to 200,000 per cm, and no gap is given where it ends well below the cells' lowest transitions. The index is at 633 nm, from ε∞ in a finite field, with that spectrum's dispersion.", "check_against_measurements": {"summary": "Against measurements on dense films and bulk glasses of oxides and oxynitrides, this method's mean error, and its root-mean-square error in a change, were: density 1% low and 5% (45 cases); Young's modulus 18% low and 21% (29 cases); index 1% high and 3% (34 cases); dielectric constant κ 3% low and 37% (76 cases); Tauc gap 13% low and 23% (31 cases, and 1 with no value). Over amorphous materials of all sorts, they were 1% high and 2% for 50 bond lengths, and 1% high and 13% for 53 coordination numbers. No formation energy or thermal conductivity was compared.", "properties": {"density": {"bar": "met", "least_change_taken_as_resolved": "12%"}, "Young's modulus": {"bar": "missed, with an error in a change of 21% (23% among films), against a bar of 11% and 64% for predicting no change", "least_change_taken_as_resolved": "26%"}, "refractive index": {"bar": "missed, with an error in a change of 4.1% among films, against a bar of 3.5% and 19% for predicting no change", "least_change_taken_as_resolved": "7%"}, "dielectric constant κ": {"bar": "missed, with an error in a change of 37% (45% among films), against a bar of 15% and 90% for predicting no change", "least_change_taken_as_resolved": "57%"}, "Tauc gap": {"bar": "missed, with an error in a change of 23%, against a bar of 9% and 39% for predicting no change", "least_change_taken_as_resolved": "26%"}, "mean bond length": {"bar": "missed, with an error in a change of 2.7% among films, against a bar of 2% and 22% for predicting no change", "least_change_taken_as_resolved": "4%"}, "mean coordination number": {"bar": "missed, with an error in a change of 13% (15% among films), against a bar of 10% and 69% for predicting no change", "least_change_taken_as_resolved": "17%"}}}, "atoms_in_the_cell": {"Al": 23, "Hf": 11, "Nb": 3, "O": 64}, "density_g_per_cm3": 5.674, "youngs_modulus_gpa": 160.415, "mean_coordination": 5.486, "mean_bond_length_angstrom": 1.949, "formation_energy_ev_per_atom": -3.352, "bulk_modulus_gpa": 123.057, "shear_modulus_gpa": 62.528, "failures": [], "structure_from_the_learned_potential": {"cubic_cell_side_angstrom": 10.439, "positions_angstrom": {"Al": [[4.518, 7.775, 5.614], [1.003, 4.15, 0.974], [3.503, 9.689, 0.356], [7.638, 8.405, 0.121], [5.666, 0.196, 5.517], [2.058, 7.705, 4.518], [5.484, 4.722, 5.476], [4.76, 0.858, 3.031], [7.973, 5.07, 9.589], [3.201, 3.869, 9.68], [6.63, 6.051, 7.486], [6.35, 5.508, 2.729], [1.562, 7.911, 0.968], [8.317, 3.229, 1.128], [0.567, 0.693, 0.916], [8.332, 7.509, 3.85], [0.609, 0.148, 6.179], [0.153, 9.382, 3.525], [8.377, 0.89, 6.109], [9.642, 6.433, 0.943], [8.356, 8.497, 6.784], [7.969, 3.299, 4.455], [0.648, 6.133, 3.161]], "Hf": [[10.367, 8.961, 8.918], [2.91, 4.137, 3.312], [5.876, 9.438, 8.315], [7.827, 0.455, 2.724], [6.035, 2.616, 8.257], [0.222, 2.373, 3.507], [8.509, 1.195, 9.27], [9.725, 5.778, 6.303], [3.356, 2.215, 6.017], [5.33, 8.4, 2.42], [5.124, 3.212, 1.456]], "Nb": [[4.805, 6.673, 10.061], [2.842, 8.502, 7.934], [1.027, 3.176, 7.904]], "O": [[7.374, 9.214, 1.673], [1.754, 7.841, 9.266], [10.396, 0.431, 9.737], [10.209, 8.14, 0.399], [1.96, 2.625, 4.434], [4.526, 7.592, 8.339], [6.684, 7.139, 3.411], [0.85, 4.805, 7.104], [0.734, 4.317, 2.868], [6.09, 4.248, 7.045], [2.9, 4.086, 1.162], [4.185, 0.873, 4.707], [0.414, 6.761, 4.876], [6.215, 1.675, 2.245], [5.891, 8.503, 10.176], [3.783, 2.241, 2.547], [7.788, 1.921, 7.414], [8.324, 5.396, 7.853], [0.766, 2.355, 1.443], [5.552, 6.566, 1.385], [9.885, 2.547, 8.446], [7.16, 9.947, 6.364], [9.479, 4.557, 0.518], [6.41, 0.765, 9.191], [1.423, 3.732, 9.699], [1.451, 9.693, 7.542], [9.798, 7.624, 7.563], [9.482, 10.112, 7.035], [4.007, 8.119, 3.958], [3.815, 9.899, 9.056], [7.358, 1.604, 4.773], [1.521, 1.619, 6.749], [9.305, 6.52, 2.71], [5.495, 6.401, 6.008], [8.296, 7.16, 5.562], [6.195, 5.626, 9.254], [4.468, 10.151, 1.709], [8.152, 6.693, 0.037], [0.99, 6.107, 1.175], [8.871, 9.191, 3.859], [8.71, 2.782, 2.904], [6.952, 4.298, 1.558], [4.788, 4.693, 2.83], [7.594, 3.258, 9.73], [1.169, 8.091, 2.796], [8.302, 9.461, 9.303], [2.424, 6.043, 3.704], [8.448, 1.417, 0.865], [1.232, 9.478, 4.904], [3.978, 3.932, 5.184], [6.779, 4.556, 4.3], [4.756, 9.298, 6.484], [10.28, 0.387, 2.555], [5.13, 1.467, 6.859], [6.062, 10.013, 3.743], [2.812, 7.562, 6.206], [9.34, 4.072, 5.224], [4.773, 3.051, 9.925], [3.134, 3.181, 7.922], [3.456, 5.589, 9.555], [1.831, 9.894, 0.8], [3.459, 7.928, 0.814], [9.926, 1.188, 5.104], [7.003, 7.807, 7.746]]}}, "structure_relaxed_by_dft": {"cubic_cell_side_angstrom": 10.439, "positions_angstrom": {"Al": [[4.519, 7.779, 5.611], [1.007, 4.15, 0.974], [3.495, 9.696, 0.361], [7.645, 8.406, 0.124], [5.667, 0.198, 5.519], [2.067, 7.713, 4.512], [5.48, 4.725, 5.471], [4.765, 0.859, 3.035], [7.975, 5.068, 9.588], [3.206, 3.863, 9.674], [6.634, 6.047, 7.48], [6.348, 5.512, 2.725], [1.563, 7.911, 0.962], [8.312, 3.223, 1.127], [0.557, 0.699, 0.914], [8.324, 7.509, 3.853], [0.608, 0.15, 6.18], [0.149, 9.385, 3.525], [8.376, 0.888, 6.112], [9.643, 6.43, 0.943], [8.349, 8.492, 6.789], [7.961, 3.291, 4.459], [0.648, 6.137, 3.166]], "Hf": [[10.369, 8.955, 8.919], [2.907, 4.137, 3.319], [5.878, 9.445, 8.316], [7.83, 0.468, 2.725], [6.028, 2.615, 8.26], [0.211, 2.385, 3.514], [8.512, 1.194, 9.261], [9.723, 5.774, 6.295], [3.353, 2.209, 6.009], [5.33, 8.403, 2.412], [5.114, 3.221, 1.46]], "Nb": [[4.811, 6.68, 10.057], [2.843, 8.501, 7.933], [1.027, 3.183, 7.903]], "O": [[7.376, 9.217, 1.672], [1.762, 7.85, 9.29], [10.402, 0.429, 9.729], [10.209, 8.136, 0.401], [1.956, 2.616, 4.435], [4.522, 7.59, 8.336], [6.673, 7.14, 3.422], [0.856, 4.827, 7.116], [0.735, 4.32, 2.872], [6.098, 4.245, 7.035], [2.912, 4.072, 1.155], [4.18, 0.862, 4.71], [0.407, 6.77, 4.879], [6.218, 1.68, 2.244], [5.898, 8.502, 10.17], [3.792, 2.25, 2.57], [7.787, 1.92, 7.416], [8.331, 5.394, 7.847], [0.755, 2.361, 1.445], [5.578, 6.575, 1.377], [9.881, 2.563, 8.438], [7.162, 9.944, 6.367], [9.478, 4.556, 0.524], [6.416, 0.766, 9.194], [1.425, 3.735, 9.696], [1.45, 9.682, 7.538], [9.796, 7.624, 7.558], [9.486, 10.116, 7.044], [4.001, 8.123, 3.957], [3.817, 9.896, 9.062], [7.35, 1.596, 4.773], [1.523, 1.61, 6.753], [9.302, 6.522, 2.713], [5.488, 6.401, 6.01], [8.279, 7.148, 5.566], [6.202, 5.622, 9.249], [4.466, 10.158, 1.712], [8.159, 6.693, 0.029], [0.993, 6.104, 1.181], [8.869, 9.19, 3.87], [8.693, 2.764, 2.906], [6.951, 4.3, 1.556], [4.78, 4.711, 2.828], [7.596, 3.255, 9.729], [1.166, 8.092, 2.795], [8.306, 9.452, 9.295], [2.42, 6.047, 3.716], [8.464, 1.417, 0.86], [1.236, 9.485, 4.9], [3.981, 3.921, 5.18], [6.778, 4.552, 4.294], [4.756, 9.298, 6.488], [10.275, 0.387, 2.554], [5.133, 1.463, 6.857], [6.06, 10.013, 3.744], [2.816, 7.566, 6.206], [9.353, 4.064, 5.195], [4.774, 3.039, 9.924], [3.138, 3.171, 7.92], [3.469, 5.582, 9.552], [1.821, 9.89, 0.804], [3.467, 7.934, 0.826], [9.917, 1.183, 5.104], [6.995, 7.803, 7.749]]}}, "run_times": ["melt and quench on the learned potential PET-MAD-S 1.6 (with VASP's single points, to correct its pressure), 6 runs (100 to 103 atoms): 3,138 to 7,266 s each on 4 vCPUs (AMD EPYC, Intel Xeon).", "r²SCAN+rVV10 relaxation in VASP, 6 runs (100 to 103 atoms): 379 to 894 s each on 16 vCPUs (AMD EPYC, Intel Xeon).", "r²SCAN response to a field in VASP, 4 runs (100 to 101 atoms): 979 to 3,984 s each on 16 vCPUs (AMD EPYC, Intel Xeon).", "r²SCAN+rVV10 force constants in VASP, 4 runs (100 to 101 atoms): 375 to 649 s each on 16 vCPUs (AMD EPYC, Intel Xeon).", "r²SCAN+rVV10 elastic constants in VASP, 6 runs (100 to 103 atoms): 726 to 1,683 s each on 16 vCPUs (AMD EPYC, Intel Xeon).", "HSE06 levels in VASP, 4 runs (100 to 101 atoms): 187 to 430 s each on 16 vCPUs (AMD EPYC, Intel Xeon).", "r²SCAN optical spectrum in VASP, 4 runs (100 to 101 atoms): 491 to 1,063 s each on 16 vCPUs (AMD EPYC)."]}